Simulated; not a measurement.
{"property": "core-level binding energies and their shifts (XPS)", "surface": "bare Al(111)", "species": "Ti(NMe2)4 (tetrakis(dimethylamido)titanium), adsorbed whole. 2 of its N are each bonded to 1 Al of the surface; its Ti is bonded to 2 Al of the surface.", "structure_from": "r²SCAN+rVV10 in our DFT code relaxed it, after a search with a learned potential. It's the lowest structure found in which the adsorbate stays whole, and its reactions, which may lead lower, weren't searched for. In that functional it lies at -1.30 eV from the clean slab and the free adsorbate.", "series": ["Core levels after adsorption of compounds of Ti on bare Al(111), changing the ligands", "Core levels after adsorption of the compounds M(NMe2)4 on bare Al(111), changing the central atom M", "Core levels after adsorption of Ti(NMe2)4 on the close-packed faces of bare metals, changing the metal"], "slab": "The slab was cut from the bulk crystal, with 4 atomic layers. The lowest 2 are held at the bulk's places. Here its cell has 64 Al, Ti, 8 C, 4 N and 24 H in all, on 1.10 nm², which makes 0.91 of the added species per nm².", "definition": "A binding energy is the energy that takes one electron out of that atom's core shell, with the other electrons relaxed and the nuclei held, as in the main line of an X-ray photoelectron spectrum (XPS). It counts from the Fermi level. For a shift from a gas, the clean face's work function is added. A shift is this line less the other, so that a positive one is a higher binding energy. Its initial-state part is the change in the depth of the shell's Kohn–Sham level without a hole, and its final-state part is the rest, which is negative where the hole is better screened. Satellites, multiplets and vibrations are left out.", "method": "Plane-wave PAW DFT in VASP 6.6.1, in r²SCAN, RPBE and PBEsol, all on that one structure, with a cutoff of 450 eV, real-space projectors, Gaussian smearing of 0.15 eV, a Γ-centred 3×3 mesh, and the Coulomb kernel cut off across the vacuum. The PAW files are Al_GW, Ti_sv, C, N_GW and H. Each energy is the difference of two self-consistent total energies, with and without the hole (ΔSCF). The hole is spherical and has no spin, and the rest of the core is frozen. The runs have no spin. The electron goes to the Fermi level. Our own classical correction, for a charge and its mirror image with the calculated dipole, takes out the repulsion of the hole's periodic images. Charges are Bader's, from critic2, and count the hole's own. They're only a rough guide to a shift, since a hole makes its atom's basin swell, and the border between two atoms of one element moves easily. So a species' gain of Bader electrons overstates what the hole draws from the slab, most of all where its atom is bonded to the surface. A bond here is a distance within about 0.4 Å of the sum of two covalent radii.", "scale": "The calculation gives only differences, so each functional is made to match one measured line of each element, which no shift depends on: Ti 2p3/2 at 453.8 eV from the Fermi level in titanium (as given by the X-Ray Data Booklet); N 1s at 405.52 eV in NH3 gas (as given by Jana and Herbert, 2023); C 1s at 290.84 eV in CH4 gas (as given by Wang and Chong, 2025); Al 2p3/2 at 72.7 eV from the Fermi level in aluminium (as given by Preobrajenski et al., 2021).", "known_errors": "Our lab check was on faces of metals, clean and with atoms or small molecules. r²SCAN missed 19 measured shifts of the substrate's own top atoms by 0.07 eV on average, or 20% of their mean size (RPBE by 0.06 eV and PBEsol by 0.06 eV), and by 0.1 at most, and had the right sign in 15 of the 15 of 0.2 eV or more. It missed 34 binding energies by 0.20 eV on average, or 0.05% (RPBE by 0.26 eV and PBEsol by 0.27 eV), and by 0.7 at most. In a change of those from one species or surface to another it missed by 0.29 eV, or 23% of the changes' mean size. That met our own marks. It had no case like this one, with such a species on this sort of substrate, so these values' errors may be larger. A transition metal's own line in a compound is less sure: r²SCAN missed 6 measured shifts of Ti, Cr, Fe and Co between gases by 0.45 eV on average, or 18% (HSE06 by 0.30 eV). The scale of Ti is set in a metallic crystal, and carries over to other materials less well. On such scales r²SCAN's binding energies of gases were off from measurements by -0.1 to +0.1 eV for Sn, -1.2 to -0.3 eV for Ti, -1.1 to -0.3 eV for Cr, +0.3 to +0.4 eV for Fe and +0.2 to +0.9 eV for Co (at most 0.3%), and no other element was tested. A distance between such a line and another element's has that error too, and shifts between like compounds should be surer. On the molecules by which we chose the PAW files, r²SCAN's shifts differed on average from those of all-electron PySCF, whose whole core relaxes, by 0.09 eV for Ti (3%; 3 molecules; 0.10 eV in the final-state part alone), 0.04 eV for N (1%; 8 molecules; 0.02 eV in the final-state part alone), 0.05 eV for C (1%; 10 molecules; 0.03 eV in the final-state part alone) and 0.15 eV for Al (6%; 6 molecules; 0.09 eV in the final-state part alone). In tests on Al, Cu or Ru, a line moved by 0.02 eV on average and 0.07 at most with the holes twice as far apart, at the same coverage (6 holes, in PBEsol); by 0.01 eV on average and 0.02 at most with a finer k-mesh (6 holes, in PBEsol); by 0.04 eV on average and 0.14 at most with a cutoff of 600 eV and exact projectors (6 holes, in r²SCAN). At the top of a tall species the holes' distance moved one by 0.11 eV. No thicker slab of a metal was tested. No shift of a surface species from a free molecule was checked against measurements, and such a one also has the error of the face's vacuum level. The lines are for this coverage, and include the field of the species in the other cells. In three PBEsol tests outside metals, a quarter of the coverage moved a line by 0.14 to 0.37 eV, or 14 to 27% of the species' change to the vacuum level. A line also depends on its structure: bonds 0.02 Å shorter moved one molecule's Hf 4f by 0.22 eV.", "doubts_on_the_structure": ["It counts as whole, but has 2 Ti–N bonds stretched by over 18%, and so has gone part of the way to a reaction."], "substrate": {"about": "Its own lines are of a hole in a supercell of 64 atoms of the bulk crystal, at the slab's calculated lattice. The scales' crystals have lattices of their own, so even a pure metal's line can differ a little from the one that sets its scale.", "binding_energy_eV": {"Al 2p3/2": {"r²SCAN": 72.65, "RPBE": 72.64, "PBEsol": 72.64}}, "clean_face's_work_function_eV": {"r²SCAN": 4.07, "RPBE": 3.97, "PBEsol": 4.1}, "work_function_with_the_species_in_r²SCAN_eV": 2.82}, "lines": [{"line": "Ti 2p3/2", "atom": "Ti1", "which_is": "Ti in Ti(NMe2)4, bonded to 4 N, and to 2 Al of the surface", "atoms_like_it_with_itself": 1, "bond_lengths_ang": {"N": [1.91, 1.91, 2.28, 2.29], "surface Al": [3.11, 3.12]}, "height_over_the_clean_face's_outermost_heavy_atom_ang": 2.9, "doubt": "So cases with and without spin compare poorly.", "binding_energy_eV": {"RPBE": 455.12, "PBEsol": 455.08}, "shifts": [{"from": "free Ti(NMe2)4's Ti bonded to 4 N", "eV": {"RPBE": -1.31, "PBEsol": -1.13}, "initial-state_part_in_r²SCAN_eV": 1.93, "final-state_part_in_r²SCAN_eV": -3.25}], "in_r²SCAN": {"bader_charge_without_and_with_the_hole_e": [1.84, 1.43], "species'_gain_of_bader_electrons_with_the_hole": 1.17, "correction_for_the_hole's_images_already_included_eV": 0.0}}, {"line": "N 1s", "atom": "N2", "which_is": "N in Ti(NMe2)4, bonded to 2 C and Ti, and to Al of the surface", "atoms_like_it_with_itself": 2, "bond_lengths_ang": {"C": [1.47, 1.47], "Ti": [2.29], "surface Al": [1.97]}, "height_over_the_clean_face's_outermost_heavy_atom_ang": 2.5, "binding_energy_eV": {"r²SCAN": 398.6, "RPBE": 398.58, "PBEsol": 398.75}, "shifts": [{"from": "free Ti(NMe2)4's N bonded to 2 C and Ti", "eV": {"r²SCAN": -0.16, "RPBE": -0.22, "PBEsol": -0.15}, "initial-state_part_in_r²SCAN_eV": 1.71, "final-state_part_in_r²SCAN_eV": -1.87}], "in_r²SCAN": {"bader_charge_without_and_with_the_hole_e": [-1.45, -1.3], "species'_gain_of_bader_electrons_with_the_hole": 0.56, "correction_for_the_hole's_images_already_included_eV": -0.02}}, {"line": "C 1s", "atom": "C3", "which_is": "C in Ti(NMe2)4, bonded to 3 H and N", "atoms_like_it_with_itself": 8, "bond_lengths_ang": {"H": [1.09, 1.1, 1.1], "N": [1.47]}, "height_over_the_clean_face's_outermost_heavy_atom_ang": 3.2, "binding_energy_eV": {"r²SCAN": 285.8, "RPBE": 285.74, "PBEsol": 285.73}, "shifts": [{"from": "free Ti(NMe2)4's C bonded to 3 H and N (the mean of 8 such atoms, at 290.83 eV in r²SCAN, which lie from 290.77 to 290.88)", "eV": {"r²SCAN": -0.96, "RPBE": -1.04, "PBEsol": -0.97}, "initial-state_part_in_r²SCAN_eV": 1.02, "final-state_part_in_r²SCAN_eV": -1.98}], "in_r²SCAN": {"bader_charge_without_and_with_the_hole_e": [0.29, -0.8], "species'_gain_of_bader_electrons_with_the_hole": 0.55, "range_of_the_like_atoms'_initial-state_shifts_from_this_one_eV": [-0.03, 0.39], "correction_for_the_hole's_images_already_included_eV": -0.03}}, {"line": "N 1s", "atom": "N4", "which_is": "N in Ti(NMe2)4, bonded to 2 C and Ti", "atoms_like_it_with_itself": 2, "bond_lengths_ang": {"C": [1.45, 1.45], "Ti": [1.91]}, "height_over_the_clean_face's_outermost_heavy_atom_ang": 4.0, "doubt": "With a hole in every cell the work function is under 2 eV, so the species probably draws too many electrons. In one such test, putting the holes twice as far apart cut those by 30%, and the line by 0.11 eV.", "binding_energy_eV": {"r²SCAN": 398.36, "RPBE": 398.35, "PBEsol": 398.53}, "shifts": [{"from": "free Ti(NMe2)4's N bonded to 2 C and Ti", "eV": {"r²SCAN": -0.41, "RPBE": -0.45, "PBEsol": -0.37}, "initial-state_part_in_r²SCAN_eV": 1.55, "final-state_part_in_r²SCAN_eV": -1.96}], "in_r²SCAN": {"bader_charge_without_and_with_the_hole_e": [-1.22, -1.17], "species'_gain_of_bader_electrons_with_the_hole": 0.77, "correction_for_the_hole's_images_already_included_eV": -0.05}}, {"line": "Al 2p3/2", "atom": "Al5", "which_is": "surface Al bonded to 6 Al, and to N of the species", "atoms_like_it_with_itself": 2, "bond_lengths_ang": {"Al": [2.8, 2.81, 2.88, 2.89, 2.91, 2.92], "species N": [1.97]}, "height_over_the_clean_face's_outermost_heavy_atom_ang": 0.6, "binding_energy_eV": {"r²SCAN": 72.92, "RPBE": 72.95, "PBEsol": 72.93}, "shifts": [{"from": "the substrate's own line", "eV": {"r²SCAN": 0.27, "RPBE": 0.3, "PBEsol": 0.29}, "initial-state_part_in_r²SCAN_eV": 0.21, "final-state_part_in_r²SCAN_eV": 0.06}], "in_r²SCAN": {"bader_charge_without_and_with_the_hole_e": [0.81, -0.36], "correction_for_the_hole's_images_already_included_eV": 0.0}}, {"line": "Al 2p3/2", "atom": "Al6", "which_is": "surface Al bonded to 9 Al, and to Ti of the species", "atoms_like_it_with_itself": 2, "bond_lengths_ang": {"Al": "2.80 to 2.87", "species Ti": [3.11]}, "height_over_the_clean_face's_outermost_heavy_atom_ang": 0.1, "binding_energy_eV": {"r²SCAN": 72.43, "RPBE": 72.49, "PBEsol": 72.52}, "shifts": [{"from": "the substrate's own line", "eV": {"r²SCAN": -0.22, "RPBE": -0.15, "PBEsol": -0.13}, "initial-state_part_in_r²SCAN_eV": -0.18, "final-state_part_in_r²SCAN_eV": -0.04}], "in_r²SCAN": {"bader_charge_without_and_with_the_hole_e": [-0.19, -1.56], "correction_for_the_hole's_images_already_included_eV": 0.0}}], "agreement_of_the_functionals": {"shifts_whose_sign_they_agree_on": 6, "shifts_whose_sign_they_disagree_on": 0, "their_mean_span": "0.09 eV, or 16% of the shifts' mean size"}, "clean_face's_top_atoms'_binding_energies_in_r²SCAN_eV": ["Al bonded to 9 Al, 0.0 Å deep: 72.58", "Al bonded to 12 Al, 2.3 Å deep: 72.63"], "structure": {"about": "In Å, with z along the outward normal. The atoms with lines are numbered, and the rest of the species and the slab's nearest atoms follow.", "cell_ang": [[11.281, 0.0, 0.0], [-5.641, 9.77, 0.0], [0.0, 0.0, 23.0]], "atoms": ["Ti1 0.00 0.00 0.00", "N2 1.99 -1.09 -0.33", "C3 -2.02 2.41 0.32", "N4 -0.77 -1.37 1.09", "Al5 2.07 -1.20 -2.29", "Al6 0.74 1.22 -2.77", "C 1.20 1.05 2.46", "N 0.77 1.36 1.10", "C 1.16 2.71 0.77", "H 2.24 1.35 2.61", "H 0.59 1.60 3.20", "H 1.12 -0.01 2.68", "H 0.72 3.44 1.48", "H 0.84 2.98 -0.24", "H 2.25 2.83 0.81", "C 2.04 -2.41 0.32", "C 3.11 -0.32 0.23", "H 3.03 -2.87 0.18", "H 1.85 -2.32 1.40", "H 1.31 -3.09 -0.11", "H 3.12 0.70 -0.14", "H 4.07 -0.79 -0.04", "H 3.05 -0.30 1.32", "C -1.19 -1.08 2.44", "C -1.14 -2.73 0.75", "H -1.12 -0.01 2.67", "H -0.59 -1.62 3.18", "H -2.24 -1.38 2.59", "H -0.81 -3.00 -0.26", "H -0.71 -3.45 1.46", "H -2.24 -2.86 0.78", "C -3.10 0.32 0.24", "N -1.97 1.09 -0.32", "H -4.06 0.79 -0.03", "H -3.05 0.31 1.34", "H -3.11 -0.70 -0.12", "H -1.28 3.08 -0.10", "H -3.01 2.87 0.18", "H -1.84 2.32 1.40", "Al -2.05 1.17 -2.29", "Al -0.70 -1.25 -2.77", "Al 0.77 -0.45 -5.04", "Al -0.69 3.65 -2.90", "Al 3.56 1.20 -2.91", "Al 2.15 3.65 -2.87", "Al -0.69 1.97 -5.12", "Al -3.52 -1.24 -2.90", "Al 2.13 2.00 -5.16", "Al 0.73 -3.68 -2.90", "Al 3.53 -3.66 -2.86", "Al 4.93 -1.24 -2.87", "Al -4.89 1.19 -2.88", "Al 3.54 6.07 -2.87", "Al -3.48 3.63 -2.87", "Al 2.14 -2.84 -5.15", "Al 3.53 -0.45 -5.16"]}, "run_times": ["the ground state of a slab in VASP, in PBEsol and then RPBE and then r²SCAN (101 atoms): 768 s on 16 vCPUs (Intel Xeon).", "a core hole of a slab in VASP, in PBEsol and then RPBE and then r²SCAN, 6 runs (101 atoms): 662 to 929 s each on 16 vCPUs (AMD EPYC, Intel Xeon)."]}